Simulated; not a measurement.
{"formula": "Pb2V3O9", "space_group": "P1", "property": "band gap", "method": {"name": "HSE06, without phonons or spin–orbit coupling, but for the values that name the coupling", "program": "dft", "known_error": "In our tests on seven magnetic oxides of Ti or V, HSE06's gap was 0.9 to 2.2 eV wider than the measured one."}, "notes": ["Whether the gap is direct is judged in the zone of the magnetic cell, which is twice as large as the crystal's primitive cell and folds its bands.", "Excitations within a partly filled d shell can absorb light far below this gap.", "That is with the moments along c, and is only an estimate, since a magnet's band edges may be other states in the two methods.", "The remaining notes are on the crystal's structure and ground state.", "r²SCAN+U can choose the wrong magnetic order, or give one to a crystal that really has none.", "A U can give moments to a compound with one d electron that really has none, as it does the metal SrVO₃, and VO₂, whose ions really pair."], "structure": {"cell": {"a": 6.998, "b": 7.432, "c": 8.976, "alpha": 101.89, "beta": 103.27, "gamma": 116.12}, "sites": [["Pb", "1a", 0, 0, 0], ["Pb", "1a", 0.2332, 0.7165, 0.3355], ["Pb", "1a", 0.5862, 0.56, 0.1478], ["Pb", "1a", 0.817, 0.2656, 0.4792], ["V", "1a", 0.2634, 0.2267, 0.4022], ["V", "1a", 0.4053, 0.6627, 0.7296], ["V", "1a", 0.4149, 0.1733, 0.7514], ["V", "1a", 0.5569, 0.043, 0.0783], ["V", "1a", 0.8208, 0.7858, 0.5618], ["V", "1a", 1.0028, 0.4829, 0.9197], ["O", "1a", 0.0766, 0.023, 0.6564], ["O", "1a", 0.1165, 0.541, 0.7713], ["O", "1a", 0.195, 0.4681, 0.068], ["O", "1a", 0.23, 0.4302, 0.5124], ["O", "1a", 0.3892, 0.3135, 0.2745], ["O", "1a", 0.3812, 0.8487, 0.6691], ["O", "1a", 0.3873, 0.1078, 0.9503], ["O", "1a", 0.4276, 0.1573, 0.5309], ["O", "1a", 0.4512, 0.4145, 0.8135], ["O", "1a", 0.4373, 0.9556, 0.209], ["O", "1a", 0.5871, 0.8381, 0.9655], ["O", "1a", 0.6266, 0.7984, 0.4132], ["O", "1a", 0.7035, 0.7221, 0.707], ["O", "1a", 0.7428, 0.2498, 0.8276], ["O", "1a", 0.812, 0.2618, 0.1935], ["O", "1a", 0.867, 0.5977, 0.4632], ["O", "1a", 0.9625, 0.6748, 0.0192], ["O", "1a", 1.0086, 1.0069, 0.2853]], "relaxed_in": "r²SCAN+U (U = 1 eV on V)", "starting_structure": "a measured one from the Crystallography Open Database"}, "values": {"band_gap_eV": 3.02, "gap_type": "direct", "least_direct_gap_eV": 3.02, "band_gap_with_spin_orbit_eV": 3.0, "sizes_of_the_largest_moments_within_atomic_spheres_μB": {"V": 0.72}}, "ground_state": {"method": "r²SCAN+U", "program": "dft", "energy_above_hull_meV_per_atom": 2, "band_gap_eV": 1.57, "band_gap_with_spin_orbit_eV": 1.55, "magnetic_order": "antiferromagnetic"}, "notes_on_the_results": {"notes": ["The gap with spin–orbit coupling is HSE06's, less the 0.02 eV that the coupling takes from the gap in r²SCAN+U on this structure."]}, "run_times": {"this_property": ["HSE06 single point with band energies (56 atoms, 8 k-points, bands at 4 k-points, spin-polarised): 2.9 min on 32 vCPUs (AMD EPYC)."]}}